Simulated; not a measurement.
{"formula": "Y3ScO6", "space_group": "Ia-3", "property": "vacancy", "of": {"defect": "Y vacancy", "charge": 0}, "method": {"name": "r²SCAN supercell, relaxed in a fixed cell", "program": "dft", "known_error": "In 25 pure metals the vacancy's energy was 0.3 eV from the measured one on average and up to 1.1 eV off, and five vacancies other than O's in compounds with a gap were 0.2 to 1.1 eV too low; no alloy or metallic compound was checked, and of magnetic compounds only two oxides, whose O vacancies were 0.3 and 0.9 eV too high."}, "notes": ["It is in a supercell of 80 atoms that repeats every 10.4 Å.", "In the compound the chemical potential of Y is at most its element's, and wherever it is lower, the vacancy costs less by as much.", "Only the neutral defect was calculated, though in a crystal with a gap a charged one may cost less.", "The remaining notes are on the crystal's structure and ground state.", "The gap in r²SCAN is typically 20 to 30% too narrow, by our tests."], "caution": "Some of these results are doubtful; see the notes after them.", "values": {"formation_energy_with_its_atom_put_in_its_element_eV": 13.61, "the_same_with_no_atom_moved_eV": 15.29, "element_as": "hcp Y (space group P6_3/mmc, ferromagnetic in r²SCAN, unlike the real metal; the moments lower that metal by about 40 meV per Y atom)", "change_of_net_moment_muB": 1.0}, "structure": {"cell": {"a": 10.421}, "sites": [["Y", "24d", 0.2856, 0, 0.25], ["Sc", "8a", 0, 0, 0], ["O", "48e", 0.0921, 0.1357, 0.6277]], "relaxed_in": "r²SCAN", "starting_structure": "an ordered model of a disordered alloy, made by putting other elements into a structure from the Materials Project or the Crystallography Open Database and relaxing it with the learned potential PET-OMat"}, "ground_state": {"method": "r²SCAN", "program": "dft", "energy_above_hull_meV_per_atom": 29, "magnetic_order": "none"}, "notes_on_the_results": {"notes": ["Relaxing moves the nearest atoms: 6 O by between 0.28 Å inwards and 0.33 Å outwards. That counts only the distance from the site, and the whole move is up to 0.89 Å. The distances that shorten by 0.4 Å or more, to under 3.6 Å, are 1 O–O from 3.06 to 1.33 Å, 2 O–Y from 3.88 to 3.39 Å, 2 O–Y from 4.11 to 3.45 Å and 2 O–Sc from 4.14 to 3.46 Å.", "The crystal's gap in r²SCAN is 4.33 eV, and the vacancy leaves 2.0 electrons in it, about 0.4 eV above the valence band, and 1.0 empty states in it, about 1.5 eV above the valence band. Further filled levels lie up to about 0.2 eV above the valence band.", "Many real oxides, nitrides and halides trap a hole on one or two anions beside a cation's vacancy, and a functional without exact exchange tends to spread it. So such a vacancy's empty levels may lie much deeper in the gap, and nothing here shows that it is a shallow acceptor.", "A learned potential (PET-OMat) gave DFT its first guess. It also pushed the atoms around this vacancy to look for other minima, and the lowest that it reached in that way led DFT to the form that counts. Such a search can miss a still lower one. Four further starting structures for DFT had a new bond between two of the vacancy's anions. Those gave no clearly lower form. Also relaxed: the same site from a starting structure with bonded anions, 0.49 eV higher (its largest move is O's 1.19 Å, its shortest new contact is O–O at 1.33 Å and its highest filled level lies about 0.4 eV above the valence band); the same site from its first guess, 0.84 eV higher (its largest move is O's 0.31 Å); the same site from a starting structure with bonded anions, 0.90 eV higher (its largest move is O's 1.23 Å, its shortest new contact is O–O at 1.35 Å and its highest filled level lies about 0.3 eV above the valence band).", "The remaining notes are on the crystal's structure and ground state.", "The crystal lies 29 meV per atom above another structure of this formula, one built by analogy with a form of Ho₃ScO₆, in space group R-3."]}, "run_times": {"this_property": ["The learned potential PET-OMat, relaxations of a supercell with a vacancy (79 atoms, 1 defect position): 34 s on 16 vCPUs (Intel Xeon).", "r²SCAN relaxation in a fixed cell, 15 runs (4 k-points): from 20 s (80 atoms, 5 steps) to 87 s (79 atoms, spin-polarised, 8 steps) on 16 vCPUs (AMD EPYC), summing to 13 min.", "r²SCAN single point, 18 runs (79 atoms, spin-polarised): from 24 s (4 k-points) to 1.8 min (3×3×3 k-mesh) on 16 vCPUs (AMD EPYC), summing to 11 min.", "r²SCAN single point, 2 runs (40 atoms): 12 s (2×2×2 k-mesh) and 25 s (54 k-points) on 4 vCPUs (AMD EPYC).", "Together these used 6.6 vCPU-hours.", "Its runs, timed or not, include those on the perfect crystal, but not any shared ones behind its element's energy."]}}